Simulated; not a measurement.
{"formula": "Pd6Ag5Sb", "space_group": "Immm", "property": "optical response and colour of a metal", "method": {"name": "r²SCAN", "program": "dft", "known_error": "In our tests on 21 metals, its reflectance near 633 nm missed the measured one by 4 percentage points in the median, but by 19 to 28 in copper, TiN and AuAl₂, and in an earlier test by 38 in VN."}, "notes": ["The spectrum is that of independent particles, without local fields or spin–orbit coupling. The free electrons' damping isn't calculated, but taken as 0.1 eV. The transitions between bands are smeared by 0.1 eV, and their lifetimes, which would smooth peaks and dips, are left out.", "A reflectance is a flat surface's at normal incidence, and the colour is that of its mirror reflection in daylight. They and ε are means over polarisations. The film is free-standing and has that mean ε, and the sunlight is AM1.5G. The sphere is far smaller than the wavelength, and a value for a range is a mean over photon energy.", "r²SCAN puts the filled d bands of Ag too high, so any transitions from them begin too low, in a true metal by some tenths of an eV.", "The lowest plasmon is taken as the first energy at which ε₁ rises through zero with an ε₂ under 2, or under 5 if that zero is sharp."], "values": {"unscreened_plasma_energy_of_free_electrons_eV": 5.02, "least_unscreened_plasma_energy_over_polarisations_eV": 4.6, "polarisation_of_plasmon_and_onset": "along b", "lowest_plasmon_eV": null, "interband_onset_eV": null, "reflectance_percent": {"450 nm": 52, "550 nm": 60, "633 nm": 63, "650 nm": 64}, "permittivity_at_633_nm": {"ε1": -8.8, "ε2": 16}, "interband_ε2": {"0.5 eV": 68, "0.75 eV": 48, "1 eV": 33, "1.25 eV": 23, "1.5 eV": 20, "2 eV": 15, "3 eV": 8.5, "5 eV": 5.0}, "plasmonic_quality_−ε1/ε2_at_633_nm": 0.55, "colour_CIELAB": {"L*": 82, "a*": 0, "b*": 7, "C*": 7}, "sunlight_absorbed_by_an_opaque_piece_percent": 35, "daylight_through_a_10_nm_film_percent": 31, "width_of_hyperbolic_range_eV": 0.0, "absorption_of_a_small_sphere_in_water_um2_per_um3": {"400 to 700 nm": 23, "700 to 1350 nm": 5.1}, "mean_interband_ε2_from_800_to_2500_nm": 36}, "structure": {"cell": {"a": 4.306, "b": 7.183, "c": 12.705}, "sites": [["Pd", "4g", 0, 0.2744, 0], ["Pd", "8l", 0, 0.2357, 0.3393], ["Ag", "2b", 0, 0.5, 0.5], ["Ag", "4i", 0, 0, 0.1594], ["Ag", "4j", 0.5, 0, 0.3142], ["Sb", "2c", 0.5, 0.5, 0]], "relaxed_in": "r²SCAN", "starting_structure": "a calculated one from the Alexandria database"}, "ground_state": {"method": "r²SCAN", "program": "dft", "energy_above_hull_meV_per_atom": 0, "magnetic_order": "none"}, "notes_on_the_results": {"notes": ["The free electrons' plasma energy is 5.02 eV (4.6 along a, 5.8 along b and 4.6 along c). The plasmon is given for light polarised along b, where the crystal conducts best. That polarisation's ε₁ first rises through zero at 6.77 eV, but with an ε₂ of 3.2 that is too damped to count as a plasmon. With such a loss a zero counts only if its width is under a fifth of its energy, and this one's width is 6.22 eV. That polarisation has no plasmon up to 24 eV.", "For light polarised along b, the ε₂ of the transitions between bands is already over 1 at 0.3 eV, the lowest energy that is looked at, so no onset is given.", "The absorption of a small sphere of it in water has no strong, clear peak between 0.5 and 5 eV, but rises to 79 μm² per μm³ by 5 eV. The sphere's plasmon needs ε₁ near −3.5 and a small ε₂.", "From 6.56 eV to 6.93 eV, ε₁ is negative for one polarisation and positive for another. But to count as hyperbolic it has to be larger in size than ε₂ in both, and no such range is 0.05 eV wide. Within that stretch it comes nearest at 6.78 eV, where ε is 0.18 + 3.3i along a, 0.01 + 3.2i along b and −0.19 + 3.3i along c."]}, "run_times": {"this_property": ["r²SCAN single point with independent-particle optics (12 atoms, 288 k-points, 144-point k-mesh for the optics, 200 bands, k·p interpolation between the k-points): 3.8 min on 4 vCPUs (AMD EPYC)."]}}